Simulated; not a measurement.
{"formula": "Ca2AgAu3Ga4", "space_group": "P-4m2", "property": "electric field gradients and quadrupole couplings", "method": {"name": "r²SCAN", "program": "dft", "known_error": "These runs use's own PAW data, which differ from the ground state's."}, "notes": ["The gradients are for atoms at rest. Vzz is the tensor's principal value of largest size. A coupling is the size of eQVzz/h, for the isotope's tabulated quadrupole moment Q (Stone, IAEA, INDC(NDS)-0833, 2021). A site's number counts its element's sites in the structure's order.", "Spin–orbit coupling is left out, which can move the gradients at and beside Au. In our tests it moved some heavy elements' by next to nothing, and Bi's in Bi₂Se₃ by over half."], "caution": "Some of these results are doubtful; see the notes after them.", "values": {"sites": {"Ca": {"Vzz_1e21_V_per_m2": 1.08, "asymmetry": 0.02, "isotope": "43Ca", "quadrupole_coupling_size_MHz": 1.06, "highest_NQR_line_MHz": 0.228}, "Ag": {"Vzz_1e21_V_per_m2": 2.41, "asymmetry": 0.0}, "Au1": {"Vzz_1e21_V_per_m2": 2.19, "asymmetry": 0.0, "Vzz_axis": "along c", "isotope": "197Au", "quadrupole_coupling_size_MHz": 29.0, "highest_NQR_line_MHz": 14.5}, "Au2": {"Vzz_1e21_V_per_m2": -1.77, "asymmetry": 0.31, "Vzz_axis": "along c (towards a neighbouring Ga)", "isotope": "197Au", "quadrupole_coupling_size_MHz": 23.4, "highest_NQR_line_MHz": 11.9}, "Ga1": {"Vzz_1e21_V_per_m2": -3.04, "asymmetry": 0.0, "isotope": "69Ga", "quadrupole_coupling_size_MHz": 12.6, "highest_NQR_line_MHz": 6.29}, "Ga2": {"Vzz_1e21_V_per_m2": -3.03, "asymmetry": 0.0, "isotope": "69Ga", "quadrupole_coupling_size_MHz": 12.5, "highest_NQR_line_MHz": 6.26}, "Ga3": {"Vzz_1e21_V_per_m2": 1.71, "asymmetry": 1.0, "isotope": "69Ga", "quadrupole_coupling_size_MHz": 7.09, "highest_NQR_line_MHz": 4.09}}}, "structure": {"cell": {"a": 4.332, "c": 10.785}, "sites": [["Ca", "2g", 0, 0.5, 0.2524], ["Ag", "1a", 0, 0, 0], ["Au", "1b", 0.5, 0.5, 0], ["Au", "2g", 0, 0.5, 0.6343], ["Ga", "1c", 0.5, 0.5, 0.5], ["Ga", "1d", 0, 0, 0.5], ["Ga", "2g", 0, 0.5, 0.8669]], "relaxed_in": "r²SCAN", "starting_structure": "a calculated one from the Alexandria database"}, "ground_state": {"method": "r²SCAN", "program": "dft", "energy_above_hull_meV_per_atom": 15, "magnetic_order": "none"}, "notes_on_the_results": {"notes": ["At Au1, a coarser mesh of k-points changes the gradient by 19%.", "By Löwdin's projections in the DFT code, Au1's d orbitals hold 9.60 electrons, and dxy + dx²−y² − (dxz + dyz)/2 − dz² is 0.00, with z along the axis of Vzz; Au2's d orbitals hold 9.56 electrons, and dxy + dx²−y² − (dxz + dyz)/2 − dz² is 0.00, with z along the axis of Vzz. These counts move charge from anions to cations, so they compare only between sites with like neighbours, and to about 0.03 electron. A positive imbalance makes Vzz more positive, but uneven p orbitals, which aren't counted, often outweigh it.", "The gradient at Au1 and Au2 is less sure than the known error says. Those of linear gold(I) were 11 to 38% too small, and those of square-planar gold(III) up to 1.9 mm/s off, most of all where the measured one is near zero.", "At Ca, Ag, Ga1, Ga2 and Ga3, a coarser mesh of k-points may change the gradient by up to a quarter, or by 0.04 × 10²¹ V/m² where it is small.", "Where the asymmetry is near 1, Vzz's sign and axis say little."]}, "run_times": {"this_property": ["r²SCAN single point with electric field gradients (10 atoms, 1,960 k-points): 3.5 min on 4 vCPUs (Intel Xeon).", "r²SCAN single point with electric field gradients on a coarser k-mesh as a check (10 atoms, 968 k-points): 38 s on 4 vCPUs (Intel Xeon).", "r²SCAN single point (10 atoms, 432 k-points): 42 s on 4 vCPUs (AMD EPYC).", "Together these used 19 vCPU-minutes."]}}